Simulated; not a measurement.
{"formula": "CsCuPuTe3", "space_group": "Cmcm", "property": "magnetic ordering temperature, exchange couplings and magnons", "method": {"name": "r²SCAN+rVV10 fit to collinear orders' energies, with a classical Monte Carlo", "program": "The DFT code and UppASD 6.0.2", "known_error": "Our tests had too few crystals with such spins to give its error."}, "notes": ["The couplings are from the energies of collinear orders, with the relaxed crystal held. 12 runs were made, in cells of up to 24 atoms. The k-meshes have 24 to 81 points.", "The Curie–Weiss temperature is much rougher than an ordering temperature, and can have the wrong sign where couplings compete.", "With the same couplings, quantum spins S would have mean-field and Curie–Weiss temperatures (S + 1)/S times as large as these classical ones.", "The remaining notes are on the crystal's structure and ground state.", "A partly filled 5f shell has several states in r²SCAN, and a calculation can end in one that is up to 0.1 eV per atom above the lowest, with another gap and another ranking of the magnetic orders.", "The ground state's band edges weren't searched for again with spin–orbit coupling, so its gap with that may be too wide. The ground state's two gaps alone don't show whether spin–orbit coupling has inverted the bands.", "r²SCAN+rVV10 can choose the wrong magnetic order, or give one to a crystal that really has none."], "caution": "Some of these results are doubtful; see the notes after them.", "structure": {"cell": {"a": 4.388, "b": 16.599, "c": 11.419}, "sites": [["Cs", "4c", 0, 0.2574, 0.25], ["Cu", "4c", 0, 0.5346, 0.25], ["Pu", "4a", 0, 0, 0], ["Te", "4c", 0, 0.9425, 0.25], ["Te", "8f", 0, 0.3788, 0.5603]], "relaxed_in": "r²SCAN+rVV10", "starting_structure": "a calculated one from the Alexandria database"}, "values": {"neel_temperature_K": null}, "ground_state": {"method": "r²SCAN+rVV10", "program": "dft", "energy_above_hull_meV_per_atom": 0, "magnetic_order": "antiferromagnetic"}, "notes_on_the_results": {"notes": ["Because of the f moments of Pu, none of the figures below is given as a value.", "They are fitted to E = −Σ J e·e over pairs of unit vectors, so a positive J favours parallel spins. There are 4 couplings, out to 8.6 Å, which take in those of longer bonds. The model lacks a coupling between spins two steps apart along a row of neighbours, at 8.8 Å, which no order in a merely doubled cell can show. The fit misses the energies by 0.40 meV per spin, where those energies span 21 meV per spin. So large a misfit could hide weak couplings that matter, so the results are rough. The spins are Pu 4.0 μB, by the orders' net moments. Spin–orbit coupling is left out, and the functional describes the f moments of Pu badly, so what follows may be far from the truth.", "The chief couplings in meV, each with the first atom's number of such neighbours and how their spins lie: Pu–Pu +2.26 (2 at 4.39 Å, parallel), +7.68 (2 at 5.71 Å, parallel), +0.68 (4 at 7.20 Å, parallel), −0.49 (4 at 8.58 Å, opposed).", "All of one atom's couplings add up to: Pu +24.6 meV. In such a sum each counts as positive where it favours this order. In the model, parallel spins lie 1.9 meV per spin above this order, with the structure held.", "In the model this order is stable against every small turn, so no spiral, canting or other order lies lower. But the coupling that the model lacks, two steps along a row, can turn such an order into a spiral, and usually lowers the ordering temperature. So a spiral isn't ruled out for the crystal.", "In a classical Monte Carlo (UppASD) it orders at 60 K, against 95 K in mean field. The Curie–Weiss temperature is +80 K for these classical spins.", "Magnons, by UppASD's linear spin-wave theory without anisotropy: their band is 21 meV wide, and long waves travel at 2.6 km/s in the fastest direction and 1.2 in the slowest.", "The remaining notes are on the crystal's structure and ground state.", "The ground state's moments on plutonium are the spins alone, without the orbital moments that spin–orbit coupling brings. The real moments on plutonium, and their order, may be quite different, or they may vanish.", "In r²SCAN+rVV10, a gap as narrow as this crystal's is often half the real one, or less."]}, "run_times": {"this_property": ["r²SCAN+rVV10 single point, 12 runs (spin-polarised): from 80 s (24 atoms, 24 k-points) to 8.8 min (24 atoms, 32 k-points) on 16 vCPUs, summing to 35 min.", "UppASD, classical Heisenberg Monte Carlo temperature scan with the model's ground state and spin waves (4 spins and 24 couplings per cell, supercells of some thousands of spins): 23 s on 16 vCPUs (AMD EPYC).", "Together these used 9.5 vCPU-hours."]}}